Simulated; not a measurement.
{"formula": "GeSi", "space_group": "F-43m", "property": "self-trapping of a carrier as a small polaron", "of": {"carrier": "electron"}, "method": {"name": "r²SCAN supercell at one k-point, searched from several distortions in PBEsol, with the carrier's self-interaction avoided by taking its energy from an orbital of the distorted, neutral cell and its forces from a run with a twentieth of it", "program": "VASP 6.6.1, with our DFT code for the permittivities", "known_error": "In 34 cases in oxides and halides, of which only three were free holes, it agreed with measurement on whether a carrier traps itself."}, "notes": ["A starting distortion around a single atom was calculated for Si, and for no other element."], "caution": "Some of these results are doubtful; see the notes after them.", "structure": {"cell": {"a": 5.545}, "sites": [["Ge", "4a", 0, 0, 0], ["Si", "4c", 0.25, 0.25, 0.25]], "relaxed_in": "r²SCAN", "starting_structure": "a calculated one from the Materials Project"}, "values": {"trapping_energy_eV": 0.0}, "ground_state": {"method": "r²SCAN", "program": "our DFT code", "energy_above_hull_meV_per_atom": 13, "magnetic_order": "none"}, "notes_on_the_results": {"notes": ["The supercell has 54 atoms, and its images lie 11.8 Å apart. In that cell, at one mean-value k-point, away from Γ, VASP relaxed two starting distortions with PBEsol, in which none bound the electron, and then the likeliest of them with r²SCAN. In r²SCAN, at that k-point, the undistorted cell's lowest empty orbital is 59% on Ge and 41% on Si, counting only what lies within spheres about the atoms, which would miss much of it if it is s-like.", "No self-trapped electron was found. From the likeliest starting structure it spread too far to count as localised in both functionals, even when the forces that it exerts on the atoms were artificially increased. So the trapping energy is given as 0. A large polaron, wider than the cell, isn't ruled out.", "Another form of this crystal is 5 meV per atom lower, so this one may be unstable to a distortion that this supercell can't hold.", "The remaining notes are on the crystal's structure and ground state.", "At its size, the gap in r²SCAN is typically 20 to 40% too narrow, by our tests, and can be under half the real one."]}, "run_times": {"this_property": ["Our DFT code, r²SCAN single point (2 atoms, 6×6×6 k-mesh): 2 s on 4 vCPUs (AMD EPYC 9R05).", "Our DFT code, r²SCAN DFPT Γ-point phonons, permittivity and Born charges with their ground state (2 atoms, 7×7×7 k-mesh, 10×10×10 k-mesh for the density and further k-points of its own for the field's response): 12 s on 4 vCPUs (Intel Xeon 6975P-C)."]}}